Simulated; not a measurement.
{"formula": "RbI", "space_group": "Fm-3m", "property": "an insulator's quasiparticle gap, as photoemission measures it", "method": {"name": "G₀W₀, starting from the crystal as relaxed in r²SCAN+rVV10", "program": "dft", "settings": {"start": "PBE"}, "as_run": ["G₀W₀ from PBE, by the DFT code, on the structure that r²SCAN+rVV10 relaxed in the DFT code, with the screening's full dependence on frequency and without spin–orbit coupling or phonons."], "by_quantity": ["band gap, least direct gap: G₀W₀ from PBE"], "in_general": "One step of many-body perturbation theory corrects a starting functional's band edges for screened exchange and correlation. Excitons, phonons and spin–orbit coupling, which usually lower absorption edges, are left out. Started from r²SCAN it averaged 0.1 eV above 24 simple solids' measured gaps, and started from HSE06 0.3, scattering by 0.2. From r²SCAN, shallow filled d levels left gaps too narrow, by 1.4 eV in CuCl and 0.5 in ZnO, probably partly because our basis is incomplete. The DFT code calculates the quasiparticle levels. Our own scripts extrapolate them in plane waves and k-points, interpolate the corrections onto the crystal's denser bands, and for heavy atoms may estimate spin–orbit coupling from its effect in r²SCAN.", "caveats": ["One step of GW depends on its start. From PBE it usually leaves gaps too narrow, most with shallow filled d levels, or where it more than doubles PBE's gap."]}, "notes": ["G₀W₀ from PBE, by the DFT code, on the structure that r²SCAN+rVV10 relaxed in the DFT code, with the screening's full dependence on frequency and without spin–orbit coupling or phonons."], "structure": {"cell": {"a": 7.303}, "sites": [["Rb", "4a", 0, 0, 0], ["I", "4b", 0.5, 0.5, 0.5]], "relaxed_in": "r²SCAN+rVV10", "starting_structure": "a measured one from the Crystallography Open Database"}, "values": {"band_gap_by_G₀W₀_from_PBE_in_eV": 6.2, "least_direct_gap_by_G₀W₀_from_PBE_in_eV": 6.2, "excess_of_the_least_direct_gap_over_the_band_gap_by_G₀W₀_from_PBE_in_eV": 0}, "notes_on_the_results": {"notes": ["Band gap by G₀W₀: 6.20 eV, direct, at Γ.", "In PBE, G₀W₀'s two edge states lie 3.93 eV apart. With bare exact exchange in place of PBE's exchange and correlation they would lie 10.6 eV apart, so screening takes back 4.4 eV. The quasiparticles' weights Z are 0.80 at the top and 0.85 at the bottom.", "Convergence: 64 k-points, with the screening and the empty bands cut off at 100 eV, give an unconverged 6.04 eV. Extrapolating the mesh, from 27 and 64 points, changes that by 0.00 eV. Extrapolating the basis, by runs with harder PAW files and cutoffs of up to 400 eV on a coarser mesh, and by a remainder that is fitted to higher cutoffs in small cells, changes it by +0.17 eV. The numerical error is about ±0.05 eV, mostly from the basis.", "Spin–orbit coupling narrows r²SCAN's gap by 0.31 eV."], "on_the_method": {"caveats": ["The numerical error is about ±0.05 eV, mostly from the basis."], "uncertainty_of_the_calculation": {"band gap": "0.05 eV"}}}, "run_times": {"this_calculation": ["G₀W₀@PBE quasiparticle energies with their ground state, 6 runs (2 atoms): from 7 s (2×2×2 k-mesh, 234 bands, 100 eV screening cutoff) to 9.3 min (2×2×2 k-mesh, 1,782 bands, 400 eV screening cutoff) on 4 vCPUs (AMD EPYC), summing to 13 min.", "r²SCAN+rVV10 single point with band energies (2 atoms, 5×5×5 k-mesh, bands at 3 k-points): 3 s on 4 vCPUs (Intel Xeon).", "r²SCAN single point, 2 runs (2 atoms): 4 s (5×5×5 k-mesh) and 4 s (7×7×7 k-mesh) on 4 vCPUs (Intel Xeon).", "r²SCAN single point with band energies, 2 runs (2 atoms, 5×5×5 k-mesh): 3 s (bands at 2 k-points) and 5 s (bands at 29 k-points) on 4 vCPUs (Intel Xeon).", "r²SCAN+SOC single point with band energies (2 atoms, 5×5×5 k-mesh, with a search for the band edges over many further k-points): 7 s on 4 vCPUs (Intel Xeon).", "Together these used 52 vCPU-minutes."]}}